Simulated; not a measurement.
{"formula": "SrAg2GeSe2S2", "space_group": "C2", "property": "effective masses", "method": {"name": "r²SCAN without spin–orbit coupling or phonons, as the bare bands' conductivity masses, averaged over each edge's carriers at 300 K", "program": "The DFT code and BoltzTraP2 26.3.1"}, "notes": ["A carrier's mass is the harmonic mean over directions.", "The distance to the next band is the least at one k-point, among the states within 0.1 eV of the edge.", "Coordinates of k are in the reciprocal axes of the conventional cell.", "The remaining notes are on the crystal's structure and ground state.", "r²SCAN puts Cu's and Ag's filled d levels too high, so such a compound's gap is typically 0.6 to 1.1 eV too narrow, and can close."], "caution": "Some of these results are doubtful; see the notes after them.", "values": {"electron_mass_mₑ": 0.26, "electron_masses_by_direction_mₑ": {"at 3° from c": 0.18, "along b": 0.27, "at 3° from the normal to the bc plane": 0.42}, "electron_density_of_states_mass_mₑ": 0.27, "effective_density_of_conduction_states_at_300_K_per_cm3": 3.5e+18, "conduction_bottom_at": "Γ", "distance_to_the_next_conduction_band_eV": 1.49, "hole_mass_mₑ": 0.41, "hole_masses_by_direction_mₑ": {"along c": 0.32, "along b": 0.35, "normal to the bc plane": 0.81}, "hole_density_of_states_mass_mₑ": 0.43, "effective_density_of_valence_states_at_300_K_per_cm3": 7.2e+18, "valence_top_at": "zone-boundary point k = (1, 0, 0)", "distance_to_the_next_valence_band_eV": 1.74}, "structure": {"cell": {"a": 10.447, "b": 7.096, "c": 6.952, "beta": 131.37}, "sites": [["Ag", "4c", 0.1927, 0, 0.207], ["Sr", "2a", 0, 0.4992, 0], ["Ge", "2b", 0, 0.0142, 0.5], ["Se", "4c", 0.1662, 0.8131, 0.8604], ["S", "4c", 0.1661, 0.1918, 0.4793]], "relaxed_in": "r²SCAN", "starting_structure": "a calculated one from the Open Quantum Materials Database"}, "ground_state": {"method": "r²SCAN", "program": "dft", "energy_above_hull_meV_per_atom": 8, "magnetic_order": "none"}, "notes_on_the_results": {"notes": ["The gap of these bands, 0.57 eV, is well under HSE06's with spin–orbit coupling, 1.07, so a light band's mass is probably too light."], "on_the_method": {"known_error": "These bands' gap is far from HSE06's, which our tests don't cover, and a light band's mass can then be off by a factor of two or more."}}, "run_times": {"this_property": ["r²SCAN single point with band energies (8 atoms, 5×5×5 k-mesh, bands at 88 k-points): 24 s on 4 vCPUs (AMD EPYC).", "r²SCAN single point with band energies, 4 runs (8 atoms, 5×5×5 k-mesh): from 14 s (bands at 255 k-points) to 22 s (bands at 320 k-points) on 16 vCPUs (AMD EPYC), summing to 68 s.", "BoltzTraP2, band interpolation and Boltzmann transport (8 atoms, 2 bands, 472 irreducible k-points): 7 s on 4 vCPUs (AMD EPYC).", "Together these used 20 vCPU-minutes."]}}